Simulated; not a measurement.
{"formula": "C6H18B10O2", "space_group": "P-1", "property": "effective masses", "method": {"name": "r²SCAN+rVV10 without spin–orbit coupling or phonons, as the bare bands' conductivity masses, averaged over each edge's carriers at 300 K", "program": "The DFT code and BoltzTraP2 26.3.1"}, "notes": ["A carrier's mass is the harmonic mean over directions.", "The distance to the next band is the least at one k-point, among the states within 0.1 eV of the edge.", "A density-of-states mass gives the effective density of states at 300 K, and can lie under the conductivity mass where a band isn't parabolic.", "Values are capped at 50 mₑ. A heavier mass is only rough, and the interpolation's noise can make it far too light.", "Coordinates of k are in the reciprocal axes of the conventional cell.", "The remaining notes are on the crystal's structure and ground state.", "In a crystal of molecules, the gap in r²SCAN+rVV10 was typically 35 to 45% narrower than by G₀W₀ in our tests."], "structure": {"cell": {"a": 7.04, "b": 7.424, "c": 11.699, "alpha": 84.46, "beta": 87.66, "gamma": 89.17}, "sites": [["C", "2i", 0.0276, 0.1887, 0.3685], ["C", "2i", 0.096, 0.6667, 0.6916], ["C", "2i", 0.2643, 0.9916, 0.0889], ["C", "2i", 0.3288, 0.6726, 0.6615], ["C", "2i", 0.376, 0.8793, 0.1761], ["C", "2i", 0.4049, 0.8208, 0.5751], ["H", "2i", 0.0455, 0.2138, 0.4577], ["H", "2i", 0.0328, 0.9452, 0.634], ["H", "2i", 0.0841, 0.3554, 0.1209], ["H", "2i", 0.0675, 0.2472, 0.909], ["H", "2i", 0.1331, 0.5837, 0.31], ["H", "2i", 0.167, 0.1876, 0.3245], ["H", "2i", 0.134, 0.0408, 0.1289], ["H", "2i", 0.1694, 0.5255, 0.5108], ["H", "2i", 0.2327, 0.9155, 0.017], ["H", "2i", 0.2216, 0.1682, 0.6699], ["H", "2i", 0.2448, 0.8868, 0.8072], ["H", "2i", 0.3064, 0.5503, 0.9869], ["H", "2i", 0.3139, 0.8441, 0.5018], ["H", "2i", 0.3495, 0.1083, 0.055], ["H", "2i", 0.4226, 0.9455, 0.6151], ["H", "2i", 0.3997, 0.3362, 0.2089], ["H", "2i", 0.4486, 0.5627, 0.3988], ["H", "2i", 0.4562, 0.2218, 0.458], ["B", "2i", 0.0213, 0.449, 0.7181], ["B", "2i", 0.051, 0.5859, 0.8316], ["B", "2i", 0.1375, 0.3606, 0.8428], ["B", "2i", 0.1978, 0.5081, 0.6099], ["B", "2i", 0.228, 0.313, 0.7044], ["B", "2i", 0.2436, 0.7311, 0.793], ["B", "2i", 0.2762, 0.5372, 0.8891], ["B", "2i", 0.3872, 0.3663, 0.811], ["B", "2i", 0.4227, 0.4594, 0.6662], ["B", "2i", 0.451, 0.5982, 0.7791], ["O", "2i", 0.3707, 0.8981, 0.2781], ["O", "2i", 0.4872, 0.7577, 0.1275]], "relaxed_in": "r²SCAN+rVV10", "starting_structure": "a measured one from the Crystallography Open Database"}, "values": {"electron_mass_mₑ": 6.3, "electron_masses_by_direction_mₑ": {"at 15° from [110]": 4.2, "at 7° from [01−1]": 7.6, "at 16° from [1−10]": 9.2}, "electron_density_of_states_mass_mₑ": 6.9, "effective_density_of_conduction_states_at_300_K_per_cm3": 4.6e+20, "conduction_bottom_at": "near k = (0.33, 0.26, 0.48)", "distance_to_the_next_conduction_band_eV": 0.01, "hole_mass_mₑ": "over 50", "hole_masses_by_direction_mₑ": {"at 6° from [01−1]": "over 50", "at 27° from [1−1−1]": "over 50", "at 19° from [110]": "over 50"}, "hole_density_of_states_mass_mₑ": 18, "effective_density_of_valence_states_at_300_K_per_cm3": 1.9e+21, "valence_top_at": "zone-boundary point k = (0.5, 0, 0.5)", "distance_to_the_next_valence_band_eV": 0.04}, "ground_state": {"method": "r²SCAN+rVV10", "program": "dft", "energy_above_hull_meV_per_atom": 174, "magnetic_order": "none"}, "notes_on_the_results": {"notes": ["Holes, whose edge lies at the zone-boundary point k = (0.5, 0, 0.5): 51 mₑ at 6° from [01−1], 170 at 27° from [1−1−1] and 560 at 19° from [110], with a harmonic mean of 110. Their density-of-states mass, with all bands and valleys, is 17.9 mₑ. At the edge's own wavevector, the next band lies 0.07 eV lower. Among the states within 0.1 eV of the edge, that vertical distance falls to about 0.04 eV.", "The remaining notes are on the crystal's structure and ground state.", "Its volume ends 9% smaller than in the measured structure from which it began. The calculation leaves out thermal and zero-point expansion."], "on_the_method": {"known_error": "We have no test on crystals of molecules or on bands as narrow as its electrons' and holes', whose masses depend strongly on the functional, and whose real carriers often hop as small polarons."}}, "run_times": {"this_property": ["r²SCAN+rVV10 single point with band energies, 6 runs (72 atoms, 18 k-points): from 13 s (bands at 1 k-point) to 2.6 min (bands at 320 k-points) on 16 vCPUs (Intel Xeon), summing to 7.0 min.", "BoltzTraP2, band interpolation and Boltzmann transport (72 atoms, 7 bands, 339 irreducible k-points): 5 s on 4 vCPUs (AMD EPYC).", "Together these used 1.9 vCPU-hours."]}}